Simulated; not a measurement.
{"formula": "Ba(BF4)3", "space_group": "P6_3/m", "property": "surface energy and work function", "of": {"face": "(1 0 -1 0)", "terminations": ["F (out of 3 F), with F at 0.12 Å beneath it as cut", "2 F (out of 3 F), with B at 0.81 Å, 2 F at 1.54 Å, 2 F at 1.73 Å, B at 2.46 Å, 3 F at 3.29 Å and F at 3.46 Å beneath it as cut"]}, "method": {"name": "r²SCAN on a slab", "program": "dft", "known_error": "In our r²SCAN tests on four faces of Fe and Ni, work functions were 0.25 to 1.0 eV too low, and Fe's mean surface energy matched measurement; other magnets' are untested."}, "notes": ["The slab was started in the crystal's magnetic order, and no other was tried at the face.", "The surface stress is rough: in our test on one face of a metal, it went from 0.8 to 1.9 N/m with the mesh and the thickness.", "The cut shares one plane's atoms unevenly between the two sides, and a face that ends in a whole plane can have very different values.", "The cut breaks 5.0 Ba–F (2.67 to 2.73 Å) bonds per nm², for the two new faces together.", "The slab's two sides differ, so its energy and stress are their means, and any pair of numbers is in the order of the terminations.", "The slab is bare and stoichiometric. A learned potential (PET-OMat) chose its cut and starting positions, from which r²SCAN relaxed it, with its middle held. A reconstruction may have been missed, and no other thickness was tried.", "The remaining notes are on the crystal's structure and ground state.", "r²SCAN can give a metal moments that are too large, or that the real one lacks, and can choose the wrong order."], "caution": "Some of these results are doubtful; see the notes after them.", "structure": {"cell": {"a": 9.37, "c": 6.463}, "sites": [["Ba", "2c", "1/3", "2/3", 0.25], ["B", "6h", 0.3957, 0.1012, 0.25], ["F", "6h", 0.0073, 0.4645, 0.25], ["F", "6h", 0.225, 0.0154, 0.25], ["F", "12i", 0.2014, 0.7499, 0.573]], "relaxed_in": "r²SCAN", "starting_structure": "a calculated one from the Alexandria database", "slab": {"atoms": 64, "thickness_A": 16.2, "surface_cell": {"a": 6.46, "b": 9.37, "gamma": 90.0}}}, "values": {"mean_surface_energy_J_per_m2": 0.11, "work_function_eV": [9.4, 10.7], "mean_tensile_surface_stress_averaged_over_directions_N_per_m": 0.1, "outer_atoms_move_out_from_slab_middle_A": [{"F": 0.41}, {"F": {"least": -0.45, "greatest": 0.37}}]}, "ground_state": {"method": "r²SCAN", "program": "dft", "energy_above_hull_meV_per_atom": 65, "magnetic_order": "ferromagnetic", "kind_of_order_is_decided_in_this_method": false}, "notes_on_the_results": {"notes": ["The work function lies outside the usual range, so it may be wrong.", "Relaxing moves F atoms by up to 2.9 Å, so the values are of a face that has rearranged, and may no longer end as it was cut.", "The surface energy is so low that long-range dispersion forces, which r²SCAN lacks, may add much to it.", "The atoms of so soft a crystal can stay where the learned potential left them, with forces under the limit, so the outer atoms' moves are unsure.", "Another cut of this face gives 0.071 J/m².", "The remaining notes are on the crystal's structure and ground state.", "The magnetic order is undecided, since a rougher run with opposed spins, which are slight within the atomic spheres, ended near or below parallel spins and wasn't followed up.", "The ground state's Fermi level lies less than 0.1 eV below a gap of about 9.3 eV, with 2 holes between them for every 32 atoms. The crystal's carriers and moments are those of holes in its anions' p bands. A functional without exact exchange spreads such holes too far, and so can a hybrid on the same symmetric structure. A real crystal would probably trap them, on single anions or in bonds between two, and not be a magnetic metal."]}, "run_times": {"this_property": ["The learned potential PET-OMat, first guess at the structure, which DFT may not use (32 atoms): 13 s on 4 vCPUs (AMD EPYC).", "The learned potential PET-OMat, screening and relaxations of candidate slabs, 4 runs: from 4.0 min (at most 96 atoms, 1 face) to 13 min (at most 200 atoms, 7 faces) on 16 vCPUs (AMD EPYC), summing to 28 min.", "r²SCAN relaxation in a fixed cell, 5 runs (spin-polarised, cell with vacuum): from 9.4 min (64 atoms, 24 k-points, 22 steps) to 25 min (96 atoms, 16 k-points, 19 steps) on 16 vCPUs (Intel Xeon), summing to 79 min.", "r²SCAN single point, 8 runs (spin-polarised): from 2.2 min (32 atoms, 432 k-points) to 12 min (64 atoms, 54 k-points, cell with vacuum) on 16 vCPUs (Intel Xeon), summing to 46 min.", "Together these used 41 vCPU-hours.", "These runs were for 5 cuts of its faces together."]}}